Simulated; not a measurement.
{"material": "KNbO₃/SrHfO₃ on SrHfO₃(001)", "family": "junctions of perovskite oxides", "design": {"substrate": "SrHfO3", "face": "001", "first": "KNbO3", "second": "SrHfO3"}, "junction": "KNbO₃/SrHfO₃ on SrHfO₃(001)", "structure": "perovskite", "substrate": "SrHfO₃", "face": "(001)", "method": {"program": "dft", "version": "0.2.0 for most permittivities and relaxations of superlattices", "settings": "PAW at 520 eV. Each layer is relaxed in r²SCAN as a strained bulk crystal. Its band edges are those of a dielectric-dependent hybrid, which is PBE0 with its share of exact exchange set once to the inverse of the layer's electronic permittivity in r²SCAN. r²SCAN adds the shifts from a finer k-mesh and from spin–orbit coupling. The potentials at the atoms of an r²SCAN superlattice line up the two layers, whose middles are held while the interfaces relax, and the barriers are the mean of its two interfaces'."}, "check_against_measurements": {"summary": "The barrier for holes was compared with five measured junctions (Schafranek et al., 2011; Treske et al., 2015; Baniecki et al., 2017; Kim et al., 2019; Hoffmann et al., 2026), which are too few for a verdict. Two of the five are photoemission values that their authors think 0.3 and 0.4 eV too small, and two more junctions were left out since laboratories disagree. Its mean error was 0.58 eV in a value, more than the measured values' mean size of 0.34 eV, and 0.43 eV in a change between two junctions, which beats predicting no change (0.73 eV) only through one of the five. Two barriers calculated as 1.1 eV were measured as 0.16 and 0.30 eV, and one calculated as −0.54 eV as 0.15 eV. HSE06, which hadn't been chosen beforehand, did better on the same five, with 0.37 eV in a value and 0.16 eV in a change. The barrier for electrons did worse than predicting no change, with a mean error of 1.2 eV on six junctions, whose values were derived from valence offsets and gaps, or from tunnelling fits that their authors call underestimates (Kim et al., 2017 and 2019; Cho et al., 2021). Alloys and the gaps are unchecked.", "properties": {"barrier for holes": {"bar": "missed, with too few cases, an error in a change of 0.43 eV, against a bar of 0.35 and 0.73 for predicting no change, and an error in a value of 0.58 eV, against a bar of 0.17", "least_change_taken_as_resolved": "0.75 eV"}}, "failed": {"barrier for electrons": "an error in a change of 0.83 eV, against a bar of 0.13 and 0.27 for predicting no change"}}, "warnings": "An alloy is one small ordered cell, the interfaces are undoped, and the atoms don't vibrate. Whether a layer could be grown, or would relax its strain, separate or take another structure, is untested. Each bulk layer keeps a centre of inversion, so a ferroelectric is calculated unpolarised. The superlattice's free planes can polarise. In five junctions with a titanate, barring their moves in the plane changed the r²SCAN line-up by up to 0.05 eV. Relaxed in the DFT code's r²SCAN, eleven alloys' lattice constants lay from 0.1% below to 0.8% above the interpolated ones, so an alloy's strains can be out by that much. Two B cations in equal amounts are in rock-salt order, whose gap may be far from a random alloy's. The layers share an AO plane at one interface and a BO₂ plane at the other, and the barriers are the mean of the two. Those planes leave no charge even where the cations' valences differ, so any electron gas is left out.", "definitions": "The barrier for electrons is the second layer's conduction edge less the first's, and that for holes is the first's valence edge less the second's. Of the four methods, the last is the result, and the only one that the check against measurements speaks of. The substrate only sets the lattice in the plane. Strain is positive under tension, against a lattice that in an alloy is interpolated linearly between calculated ones.", "barriers_from_the_first_layer_into_the_second_eV": {"r²SCAN": {"electrons": 2.674, "holes": 0.282}, "HSE06": {"electrons": 2.824, "holes": 0.348}, "dielectric-dependent hybrid": {"electrons": 3.017, "holes": 0.774}, "that hybrid with spin–orbit coupling": {"electrons": 2.992, "holes": 0.729}}, "calculated_alignment": "straddling (type I)", "layers": [{"material": "KNbO₃", "is_an_ordered_model_of_an_alloy": false, "strains_along_the_cell_vectors_in_the_plane_percent": [2.26, 2.26], "principal_strains_in_the_plane_percent": [2.26, 2.26], "strain_along_the_growth_percent": -0.81, "mean_bonds_A": {"Nb–O": 2.023}, "mean_B_O_B_angles_degrees": {"in the plane": 180.0, "across the plane": 180.0}, "electronic_permittivity_r2scan": 5.87, "share_of_exact_exchange": 0.17, "orbitals_of_the_edges_r2scan": {"valence": {"O 2p": 1.0}, "conduction": {"Nb 4d": 1.0}}, "gap_eV": {"r²SCAN": 1.805, "HSE06": 2.669, "dielectric-dependent hybrid": 2.751, "that hybrid with spin–orbit coupling": 2.716}, "structure_before_relaxing_A": {"symbols": ["O", "O", "O", "O", "O", "O", "O", "O", "O", "O", "O", "O", "Nb", "Nb", "Nb", "Nb", "K", "K", "K", "K"], "cell": [[5.78, 0.0, 0.0], [0.0, 5.78, 0.0], [0.0, 0.0, 7.885333]], "positions": [[1.3005, 1.5895, -0.197161], [4.1905, 1.3005, 0.197161], [1.5895, 4.4795, -0.197161], [4.4795, 4.1905, 0.197161], [0.288959, 0.0, 1.971333], [2.601041, 2.89, 1.971333], [1.3005, 1.5895, 4.139828], [4.1905, 1.3005, 3.745505], [1.5895, 4.4795, 4.139828], [4.4795, 4.1905, 3.745505], [-0.288959, 0.0, 5.914], [3.178959, 2.89, 5.914], [0.0, 0.0, 0.0], [2.89, 2.89, 0.0], [0.0, 0.0, 3.942667], [2.89, 2.89, 3.942667], [2.89, 0.0, 1.971333], [0.0, 2.89, 1.971333], [2.89, 0.0, 5.914], [0.0, 2.89, 5.914]]}, "structure_after_relaxing_A": {"symbols": ["O", "O", "O", "O", "O", "O", "O", "O", "O", "O", "O", "O", "Nb", "Nb", "Nb", "Nb", "K", "K", "K", "K"], "cell": [[5.78, 0.0, 0.0], [0.0, 5.78, 0.0], [0.0, 0.0, 7.927491]], "positions": [[1.445004, 1.444995, 7.927456], [4.335004, 1.445005, 3.5e-05], [1.444996, 4.334995, 7.927456], [4.334996, 4.335005, 3.5e-05], [4.8e-05, -1.1e-05, 1.981873], [2.889952, 2.889989, 1.981873], [1.445004, 1.444995, 3.963781], [4.335004, 1.445005, 3.96371], [1.444996, 4.334995, 3.963781], [4.334996, 4.335005, 3.96371], [5.779952, 1.1e-05, 5.945618], [2.890048, 2.890011, 5.945618], [0.0, -0.0, 0.0], [2.89, 2.89, 0.0], [0.0, -0.0, 3.963746], [2.89, 2.89, 3.963746], [2.889981, -1.1e-05, 1.981873], [1.9e-05, 2.889989, 1.981873], [2.890019, 1.1e-05, 5.945618], [-1.9e-05, 2.890011, 5.945618]]}}, {"material": "SrHfO₃", "is_an_ordered_model_of_an_alloy": false, "strains_along_the_cell_vectors_in_the_plane_percent": [0.0, 0.0], "principal_strains_in_the_plane_percent": [0.0, 0.0], "strain_along_the_growth_percent": -0.1, "mean_bonds_A": {"Hf–O": 2.082}, "mean_B_O_B_angles_degrees": {"in the plane": 158.0, "across the plane": 157.3}, "electronic_permittivity_r2scan": 4.08, "share_of_exact_exchange": 0.245, "orbitals_of_the_edges_r2scan": {"valence": {"O 2p": 0.979, "Hf 5p": 0.009, "Hf 4f": 0.009}, "conduction": {"O 2p": 0.023, "Hf 5d": 0.977}}, "gap_eV": {"r²SCAN": 4.762, "HSE06": 5.842, "dielectric-dependent hybrid": 6.542, "that hybrid with spin–orbit coupling": 6.437}, "structure_before_relaxing_A": {"symbols": ["O", "O", "O", "O", "O", "O", "O", "O", "O", "O", "O", "O", "Hf", "Hf", "Hf", "Hf", "Sr", "Sr", "Sr", "Sr"], "cell": [[5.78, 0.0, 0.0], [0.0, 5.78, 0.0], [0.0, 0.0, 8.174]], "positions": [[1.3005, 1.5895, -0.204354], [4.1905, 1.3005, 0.204354], [1.5895, 4.4795, -0.204354], [4.4795, 4.1905, 0.204354], [0.288995, 0.0, 2.0435], [2.601005, 2.89, 2.0435], [1.3005, 1.5895, 4.291354], [4.1905, 1.3005, 3.882646], [1.5895, 4.4795, 4.291354], [4.4795, 4.1905, 3.882646], [-0.288995, 0.0, 6.1305], [3.178995, 2.89, 6.1305], [0.0, 0.0, 0.0], [2.89, 2.89, 0.0], [0.0, 0.0, 4.087], [2.89, 2.89, 4.087], [2.89, 0.0, 2.0435], [0.0, 2.89, 2.0435], [2.89, 0.0, 6.1305], [0.0, 2.89, 6.1305]]}, "structure_after_relaxing_A": {"symbols": ["O", "O", "O", "O", "O", "O", "O", "O", "O", "O", "O", "O", "Hf", "Hf", "Hf", "Hf", "Sr", "Sr", "Sr", "Sr"], "cell": [[5.78, 0.0, 0.0], [0.0, 5.78, 0.0], [0.0, 0.0, 8.165971]], "positions": [[1.258834, 1.631939, 7.868337], [4.148834, 1.258061, 0.297634], [1.631166, 4.521939, 7.868337], [4.521166, 4.148061, 0.297634], [0.401186, 0.085236, 2.041493], [2.488814, 2.975236, 2.041493], [1.258834, 1.631939, 4.380619], [4.148834, 1.258061, 3.785352], [1.631166, 4.521939, 4.380619], [4.521166, 4.148061, 3.785352], [5.378814, -0.085236, 6.124478], [3.291186, 2.804764, 6.124478], [0.0, -0.0, 0.0], [2.89, 2.89, 0.0], [0.0, -0.0, 4.082985], [2.89, 2.89, 4.082985], [2.920669, -0.14694, 2.041493], [-0.030669, 2.74306, 2.041493], [2.859331, 0.14694, 6.124478], [0.030669, 3.03694, 6.124478]]}}], "superlattice": {"thicknesses_A": {"KNbO₃": 21.8, "SrHfO₃": 26.5}, "atoms_held": [1, 3, 6, 8, 11, 14, 17, 20, 23, 26, 29, 31, 34, 36, 39, 42, 45, 48, 51, 53, 56, 59, 63, 66, 70, 73, 76, 79, 82, 85, 89, 92, 95, 98, 102, 105, 108, 111, 115, 118], "structure_before_relaxing_A": {"symbols": ["O", "O", "O", "O", "O", "O", "O", "O", "O", "O", "O", "O", "O", "O", "O", "O", "O", "O", "O", "O", "O", "O", "O", "O", "O", "O", "O", "O", "O", "O", "O", "O", "O", "Nb", "Nb", "Nb", "Nb", "Nb", "Nb", "Nb", "Nb", "Nb", "Nb", "Nb", "K", "K", "K", "K", "K", "K", "K", "K", "K", "K", "K", "O", "O", "O", "O", "O", "O", "O", "O", "O", "O", "O", "O", "O", "O", "O", "O", "O", "O", "O", "O", "O", "O", "O", "O", "O", "O", "O", "O", "O", "O", "O", "O", "O", "O", "O", "O", "O", "O", "O", "Hf", "Hf", "Hf", "Hf", "Hf", "Hf", "Hf", "Hf", "Hf", "Hf", "Hf", "Hf", "Hf", "Sr", "Sr", "Sr", "Sr", "Sr", "Sr", "Sr", "Sr", "Sr", "Sr", "Sr", "Sr", "Sr"], "cell": [[5.78, 0.0, 0.0], [0.0, 5.78, 0.0], [0.0, 0.0, 48.340006]], "positions": [[1.445004, 1.444995, 48.339971], [1.445004, 1.444995, 7.927456], [1.445004, 1.444995, 15.854947], [4.335004, 1.445005, 7.927526], [4.335004, 1.445005, 15.855017], [1.444996, 4.334995, 48.339971], [1.444996, 4.334995, 7.927456], [1.444996, 4.334995, 15.854947], [4.334996, 4.335005, 7.927526], [4.334996, 4.335005, 15.855017], [4.8e-05, 5.779989, 1.981873], [4.8e-05, 5.779989, 9.909364], [4.8e-05, 5.779989, 17.836855], [2.889952, 2.889989, 1.981873], [2.889952, 2.889989, 9.909364], [2.889952, 2.889989, 17.836855], [1.445004, 1.444995, 3.963781], [1.445004, 1.444995, 11.891272], [1.445004, 1.444995, 19.818763], [4.335004, 1.445005, 3.96371], [4.335004, 1.445005, 11.891201], [4.335004, 1.445005, 19.818692], [1.444996, 4.334995, 3.963781], [1.444996, 4.334995, 11.891272], [1.444996, 4.334995, 19.818763], [4.334996, 4.335005, 3.96371], [4.334996, 4.335005, 11.891201], [4.334996, 4.335005, 19.818692], [5.779952, 1.1e-05, 5.945618], [5.779952, 1.1e-05, 13.873109], [2.890048, 2.890011, 5.945618], [2.890048, 2.890011, 13.873109], [2.890048, 2.890011, 21.8006], [0.0, 0.0, -0.0], [0.0, 0.0, 7.927491], [0.0, 0.0, 15.854982], [2.89, 2.89, 7.927491], [2.89, 2.89, 15.854982], [0.0, 0.0, 3.963746], [0.0, 0.0, 11.891237], [0.0, 0.0, 19.818728], [2.89, 2.89, 3.963746], [2.89, 2.89, 11.891237], [2.89, 2.89, 19.818728], [2.889981, 5.779989, 1.981873], [2.889981, 5.779989, 9.909364], [2.889981, 5.779989, 17.836855], [1.9e-05, 2.889989, 1.981873], [1.9e-05, 2.889989, 9.909364], [1.9e-05, 2.889989, 17.836855], [2.890019, 1.1e-05, 5.945618], [2.890019, 1.1e-05, 13.873109], [5.779981, 2.890011, 5.945618], [5.779981, 2.890011, 13.873109], [5.779981, 2.890011, 21.8006], [1.258834, 1.631939, 23.544459], [1.258834, 1.631939, 31.71043], [1.258834, 1.631939, 39.876401], [4.148834, 1.258061, 24.139727], [4.148834, 1.258061, 32.305698], [4.148834, 1.258061, 40.471669], [4.148834, 1.258061, 0.297634], [1.631166, 4.521939, 23.544459], [1.631166, 4.521939, 31.71043], [1.631166, 4.521939, 39.876401], [4.521166, 4.148061, 24.139727], [4.521166, 4.148061, 32.305698], [4.521166, 4.148061, 40.471669], [4.521166, 4.148061, 0.297634], [0.401186, 0.085236, 25.883586], [0.401186, 0.085236, 34.049557], [0.401186, 0.085236, 42.215528], [2.488814, 2.975236, 25.883586], [2.488814, 2.975236, 34.049557], [2.488814, 2.975236, 42.215528], [1.258834, 1.631939, 28.222712], [1.258834, 1.631939, 36.388683], [1.258834, 1.631939, 44.554654], [4.148834, 1.258061, 27.627445], [4.148834, 1.258061, 35.793416], [4.148834, 1.258061, 43.959387], [1.631166, 4.521939, 28.222712], [1.631166, 4.521939, 36.388683], [1.631166, 4.521939, 44.554654], [4.521166, 4.148061, 27.627445], [4.521166, 4.148061, 35.793416], [4.521166, 4.148061, 43.959387], [5.378814, 5.694764, 21.8006], [5.378814, 5.694764, 29.966571], [5.378814, 5.694764, 38.132542], [5.378814, 5.694764, 46.298513], [3.291186, 2.804764, 29.966571], [3.291186, 2.804764, 38.132542], [3.291186, 2.804764, 46.298513], [0.0, 0.0, 23.842093], [0.0, 0.0, 32.008064], [0.0, 0.0, 40.174035], [2.89, 2.89, 23.842093], [2.89, 2.89, 32.008064], [2.89, 2.89, 40.174035], [2.89, 2.89, 0.0], [0.0, 0.0, 27.925078], [0.0, 0.0, 36.091049], [0.0, 0.0, 44.25702], [2.89, 2.89, 27.925078], [2.89, 2.89, 36.091049], [2.89, 2.89, 44.25702], [2.920669, 5.63306, 25.883586], [2.920669, 5.63306, 34.049557], [2.920669, 5.63306, 42.215528], [5.749331, 2.74306, 25.883586], [5.749331, 2.74306, 34.049557], [5.749331, 2.74306, 42.215528], [2.859331, 0.14694, 21.8006], [2.859331, 0.14694, 29.966571], [2.859331, 0.14694, 38.132542], [2.859331, 0.14694, 46.298513], [0.030669, 3.03694, 29.966571], [0.030669, 3.03694, 38.132542], [0.030669, 3.03694, 46.298513]]}, "structure_after_relaxing_A": {"symbols": ["O", "O", "O", "O", "O", "O", "O", "O", "O", "O", "O", "O", "O", "O", "O", "O", "O", "O", "O", "O", "O", "O", "O", "O", "O", "O", "O", "O", "O", "O", "O", "O", "O", "Nb", "Nb", "Nb", "Nb", "Nb", "Nb", "Nb", "Nb", "Nb", "Nb", "Nb", "K", "K", "K", "K", "K", "K", "K", "K", "K", "K", "K", "O", "O", "O", "O", "O", "O", "O", "O", "O", "O", "O", "O", "O", "O", "O", "O", "O", "O", "O", "O", "O", "O", "O", "O", "O", "O", "O", "O", "O", "O", "O", "O", "O", "O", "O", "O", "O", "O", "O", "Hf", "Hf", "Hf", "Hf", "Hf", "Hf", "Hf", "Hf", "Hf", "Hf", "Hf", "Hf", "Hf", "Sr", "Sr", "Sr", "Sr", "Sr", "Sr", "Sr", "Sr", "Sr", "Sr", "Sr", "Sr", "Sr"], "cell": [[5.78, 0.0, 0.0], [0.0, 5.78, 0.0], [0.0, 0.0, 48.340006]], "positions": [[1.406681, 1.418411, 48.095205], [1.445004, 1.444995, 7.927456], [1.408391, 1.414777, 15.847457], [4.335004, 1.445005, 7.927526], [4.301583, 1.475842, 15.868983], [1.413861, 4.37654, 48.080062], [1.444996, 4.334995, 7.927456], [1.409444, 4.364835, 15.84375], [4.334996, 4.335005, 7.927526], [4.30141, 4.306432, 15.865877], [0.093316, 5.774, 1.961337], [4.8e-05, 5.779989, 9.909364], [-0.014003, 5.772864, 17.840931], [2.869208, 2.890737, 2.035526], [2.889952, 2.889989, 9.909364], [2.796725, 2.894923, 17.820923], [1.462802, 1.472018, 3.996054], [1.445004, 1.444995, 11.891272], [1.450211, 1.391666, 19.896817], [4.370308, 1.410038, 3.947932], [4.335004, 1.445005, 11.891201], [4.304926, 1.466119, 19.747101], [1.464596, 4.315076, 3.99825], [1.444996, 4.334995, 11.891272], [1.443805, 4.386993, 19.905215], [4.369028, 4.374242, 3.950608], [4.334996, 4.335005, 11.891201], [4.283997, 4.342438, 19.775447], [5.791405, 0.001359, 5.946586], [5.779952, 1.1e-05, 13.873109], [2.932406, 2.889953, 5.961112], [2.890048, 2.890011, 13.873109], [2.995455, 2.837372, 21.7347], [-0.053537, 0.033387, -0.004082], [0.0, 0.0, 7.927491], [0.190737, 9.2e-05, 15.853667], [2.89, 2.89, 7.927491], [3.077409, 2.892026, 15.858335], [-0.187099, 0.00253, 3.975369], [0.0, 0.0, 11.891237], [0.172224, 0.005354, 19.823353], [2.67855, 2.893881, 3.965095], [2.89, 2.89, 11.891237], [3.085664, 2.899606, 19.808241], [2.827828, 5.795558, 1.995936], [2.889981, 5.779989, 9.909364], [2.983971, 5.784952, 17.806109], [-0.077798, 2.906046, 1.999053], [1.9e-05, 2.889989, 9.909364], [0.103883, 2.892332, 17.829984], [2.843358, 0.00185, 5.975431], [2.890019, 1.1e-05, 13.873109], [5.724069, 2.891063, 5.974898], [5.779981, 2.890011, 13.873109], [5.843709, 2.917213, 21.825533], [1.328426, 1.582966, 23.726572], [1.258834, 1.631939, 31.71043], [1.255292, 1.633831, 39.883573], [4.187492, 1.269816, 24.02251], [4.148834, 1.258061, 32.305698], [4.14308, 1.251568, 40.469269], [4.378727, 1.420329, 0.004292], [1.707137, 4.569225, 23.610866], [1.631166, 4.521939, 31.71043], [1.634035, 4.524785, 39.879931], [4.513947, 4.179014, 24.087694], [4.521166, 4.148061, 32.305698], [4.527011, 4.141524, 40.468238], [4.361482, 4.382497, -0.015897], [0.354651, 0.0377, 25.884777], [0.401186, 0.085236, 34.049557], [0.380574, 0.079677, 42.215901], [2.540044, 2.992463, 25.884823], [2.488814, 2.975236, 34.049557], [2.507485, 2.979262, 42.211129], [1.258, 1.63673, 28.195431], [1.258834, 1.631939, 36.388683], [1.20243, 1.68258, 44.498947], [4.143476, 1.246553, 27.626015], [4.148834, 1.258061, 35.793416], [4.116113, 1.224142, 44.009415], [1.643092, 4.526847, 28.221283], [1.631166, 4.521939, 36.388683], [1.677127, 4.569391, 44.510887], [4.547476, 4.1256, 27.656202], [4.521166, 4.148061, 35.793416], [4.55031, 4.118451, 44.028445], [5.552441, 5.782278, 21.72554], [5.38269, 5.700947, 29.968729], [5.378814, 5.694764, 38.132542], [5.515077, 5.754774, 46.317713], [3.289905, 2.796457, 29.969073], [3.291186, 2.804764, 38.132542], [3.1789, 2.818932, 46.291254], [0.055505, -0.021969, 23.853347], [0.0, 0.0, 32.008064], [-0.003626, -0.00065, 40.169343], [2.887281, 2.886419, 23.861078], [2.89, 2.89, 32.008064], [2.892811, 2.88975, 40.169406], [2.86298, 2.926854, -0.017904], [-0.001662, -0.001592, 27.928695], [0.0, 0.0, 36.091049], [0.015504, -0.007414, 44.250845], [2.903008, 2.896714, 27.929107], [2.89, 2.89, 36.091049], [2.869561, 2.879225, 44.251505], [2.9216, 5.661368, 25.835661], [2.920669, 5.63306, 34.049557], [2.91543, 5.627947, 42.222428], [5.768107, 2.752491, 25.858193], [5.749331, 2.74306, 34.049557], [5.752164, 2.740155, 42.226079], [2.981097, 0.070117, 21.836367], [2.860771, 0.150099, 29.961578], [2.859331, 0.14694, 38.132542], [2.885972, 0.08006, 46.340543], [0.034417, 3.03637, 29.956022], [0.030669, 3.03694, 38.132542], [-0.029471, 2.966355, 46.339043]]}}, "run_times": ["r²SCAN relaxation of a strained layer in the DFT code, 4 runs (20 atoms): 47 to 96 s each on 16 vCPUs (Intel Xeon).", "r²SCAN bands and permittivity of a strained layer in the DFT code, 2 runs (20 atoms): 124 to 147 s each on 16 vCPUs (Intel Xeon).", "r²SCAN, HSE06, dielectric-dependent hybrid and spin–orbit levels of a strained layer in the DFT code, 2 runs (20 atoms): 56 to 177 s each on 16 vCPUs (AMD EPYC).", "r²SCAN relaxation of the superlattice (120 atoms): 264 s on 16 vCPUs (AMD EPYC)."]}